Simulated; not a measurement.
{"formula": "LiMnO2", "space_group": "I4_1/amd", "property": "effective masses", "method": {"name": "r²SCAN+U without spin–orbit coupling or phonons, as the bare bands' conductivity masses, averaged over each edge's carriers at 300 K", "program": "The DFT code and BoltzTraP2 26.3.1", "known_error": "We have no test on magnets, whose masses depend strongly on the functional and the U."}, "notes": ["A carrier's mass is the harmonic mean over directions.", "The distance to the next band is the least at one k-point, among the states within 0.1 eV of the edge.", "The masses are averaged over magnetic domains.", "The moments are held in their order, which a real crystal may have lost at 300 K. Another order, even of nearly the same energy, can halve or double a heavy mass.", "These masses can depend strongly on the U, and with the same U two codes differed by a quarter in one of our tests. Real carriers in such a crystal may hop as small polarons, which are left out.", "Coordinates of k are in the reciprocal axes of the conventional cell.", "The remaining notes are on the crystal's structure and ground state.", "A real form can lie above another if it is made at high pressure or temperature. DFT can also misrank two forms, as r²SCAN puts rutile above anatase, and hcp Co above bcc.", "In our tests on oxides, the gap in r²SCAN with a U missed measured ones by 0.5 eV on average, and was about as often too wide as too narrow.", "r²SCAN+U can choose the wrong magnetic order, or give one to a crystal that really has none."], "caution": "Some of these results are doubtful; see the notes after them.", "structure": {"origin_choice": 2, "cell": {"a": 5.656, "c": 9.241}, "sites": [["Li", "8c", 0, 0, 0], ["Mn", "8d", 0, 0, 0.5], ["O", "16h", 0, 0.0187, 0.2494]], "relaxed_in": "r²SCAN+U (U = 1.7 eV on Mn)", "starting_structure": "a measured one from the Crystallography Open Database"}, "values": {"electron_mass_mₑ": 2.7, "electron_masses_by_direction_mₑ": {"in the ab plane": 2.0, "along c": 10}, "electron_density_of_states_mass_mₑ": 4.4, "effective_density_of_conduction_states_at_300_K_per_cm3": 2.3e+20, "conduction_bottom_at": "near k = (0.54, 0.46, 0.33)", "distance_to_the_next_conduction_band_of_its_spin_eV": 0.03, "hole_mass_mₑ": 2.6, "hole_masses_by_direction_mₑ": {"in the ab plane": 3.5, "along c": 1.8}, "hole_density_of_states_mass_mₑ": 3.8, "effective_density_of_valence_states_at_300_K_per_cm3": 1.9e+20, "valence_top_at": "zone-boundary point k = (0.5, 0.5, 0)", "distance_to_the_next_valence_band_of_its_spin_eV": 0.06}, "ground_state": {"method": "r²SCAN+U", "program": "dft", "energy_above_hull_meV_per_atom": 17, "magnetic_order": "antiferromagnetic"}, "notes_on_the_results": {"notes": ["HSE06 puts the conduction bottom at zone-boundary point k = (0.5, 0.5, 0), so the electrons' masses may differ from these.", "The gap of these bands, 1.91 eV, is well under HSE06's, 3.42, but HSE06 can overstate the gaps of such compounds, so either may be the nearer.", "The remaining notes are on the crystal's structure and ground state.", "The crystal lies 17 meV per atom above another structure of this formula, one built by analogy with a form of LiDyO₂, in space group P2_1/c.", "In its magnetic order, a distortion strains the crystal by up to 0.2%, which is averaged out in the structure that is given."]}, "run_times": {"this_property": ["r²SCAN+U single point with band energies, 6 runs (16 atoms, 245 k-points, spin-polarised): from 13 s (bands at 1 k-point) to 24 s (bands at 264 k-points) on 16 vCPUs (AMD EPYC), summing to 1.9 min.", "BoltzTraP2, band interpolation and Boltzmann transport (16 atoms, 8 bands, 639 irreducible k-points): 17 s on 4 vCPUs (AMD EPYC).", "Together these used 32 vCPU-minutes."]}}